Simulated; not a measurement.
{"formula": "ZnWO4", "space_group": "P2/c", "property": "relaxed structure and ground state", "method": {"name": "B3LYP", "program": "dft", "in_general": "The crystal is relaxed with density functional theory in a plane-wave PAW code, using B3LYP, a hybrid functional that was fitted to molecules, with a fifth of exact exchange, with spin. DFT starts from a learned potential's guess (PET-MAD or PET-OMat) where that lies near the starting structure, and from the starting structure too where the guess goes far. A few collinear magnetic orders are tried wherever a moment survives, and the relaxation keeps the starting symmetry unless such an order lowers it. All this is at 0 K, for perfectly ordered crystals, without zero-point energy, spin–orbit coupling, a Hubbard U or long-range dispersion forces. Here r²SCAN relaxes each crystal first and searches its magnetic orders. B3LYP then relaxes it again on a coarser k-mesh, and its energy is corrected to the usual mesh by the change that r²SCAN shows between the two. In HSE06, where we tested it, that leaves an error of about 2 meV per atom in an insulator, and up to 20 in a metal. Where both functionals give a crystal no moments and a gap of over 0.15 eV, and r²SCAN shows that the coarser mesh displaces its structure, that is corrected in the same way."}, "structure": {"cell": {"a": 4.732, "b": 5.834, "c": 4.95, "beta": 90.95}, "sites": [["Zn", "2e", 0, 0.1866, 0.25], ["W", "2f", 0.5, 0.6819, 0.25], ["O", "4g", 0.2463, 0.1295, 0.5966], ["O", "4g", 0.2863, 0.3942, 0.0612]], "relaxed_in": "B3LYP", "starting_structure": "a measured one from the Crystallography Open Database", "before_relaxation": {"space_group": "P2/c", "cell": {"a": 4.699, "b": 5.729, "c": 4.937, "beta": 90.61}, "sites": [["Zn", "2e", 0, 0.184, 0.25], ["W", "2f", 0.5, 0.6826, 0.25], ["O", "4g", 0.2435, 0.1223, 0.6004], ["O", "4g", 0.2831, 0.3949, 0.0637]]}}, "values": {"volume_Å3_per_atom": 11.39, "density_g_per_cm3": 7.61, "formation_energy_eV_per_atom": -2.119, "band_gap_eV": 4.73, "least_direct_gap_eV": 4.76, "magnetic_order": "none"}, "measured": ["Measured at 293 K: a = 4.699 Å, b = 5.729 Å, c = 4.937 Å and β = 90.61° (Acta Chemica Scandinavica, 1999; COD 1520641). The relaxed volume is 2.8% larger. In the measured cell, the relaxed fractional coordinates put every atom within 0.05 Å of its measured place."], "notes_on_the_results": {"notes": ["Relaxed ZnWO₄: space group P2/c, 12 atoms in the primitive cell, 11.39 Å³ per atom, 7.61 g/cm³", "Neighbours: Zn has 6 O (2 at 2.05, 2 at 2.08 and 2 at 2.32 Å) [ZnO₆ octahedron, uneven bonds, angles 74 to 108°]. W has 6 O (2 at 1.79, 2 at 1.91 and 2 at 2.16 Å) [WO₆ octahedron, uneven bonds, angles 74 to 104°]. O1 has 1 W at 1.79 Å and 2 Zn at 2.08 and 2.32 Å. O2 has 2 W at 1.91 and 2.16 Å and 1 Zn at 2.05 Å. The shortest W–W distance is 3.26 Å, Zn–Zn 3.30 Å and Zn–W 3.48 Å.", "Formation energy: −2.119 eV per atom, from hcp Zn (space group P6_3/mmc), bcc W (space group Im-3m) and O₂ molecules.", "Magnetism: no moments.", "r²SCAN had relaxed the crystal to 10.96 Å³ per atom.", "Band gap (B3LYP): 4.73 eV, indirect, from a point near k = (0.26, 0, −0.27) to the zone-boundary point k = (0, 0.5, 0). The least direct gap is 4.76 eV, at the zone-boundary point k = (0, 0.5, 0). On this structure r²SCAN's gap is 3.35 eV, from a point near k = (0.04, 0.13, −0.27) to the zone-boundary point k = (0, 0.5, 0), and its least direct gap is 3.39 eV. Here k is in the reciprocal axes of the conventional cell."]}, "run_times": {"this_calculation": ["r²SCAN single point, 4 runs (12 atoms): from 3 s (36 k-points) to 16 s (72 k-points, spin-polarised) on 4 vCPUs (Intel Xeon), summing to 44 s.", "r²SCAN relaxation (12 atoms, 72 k-points, 8 steps): 29 s on 4 vCPUs (Intel Xeon).", "B3LYP relaxation (12 atoms, 36 k-points, 10 steps): 2.5 min on 16 vCPUs (Intel Xeon).", "r²SCAN single point with band energies (12 atoms, 72 k-points, bands at 139 k-points): 5 s on 16 vCPUs (Intel Xeon).", "r²SCAN single point with band energies, 2 runs (12 atoms, 72 k-points): 21 s (bands at 60 k-points) and 24 s (bands at 25 k-points) on 4 vCPUs (Intel Xeon).", "B3LYP single point with band energies (12 atoms, 40 k-points, bands at 4 k-points): 23 s on 16 vCPUs (Intel Xeon).", "Together these used 56 vCPU-minutes."]}}